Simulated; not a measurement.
{"formula": "AgZn3", "space_group": "Cmcm", "property": "Bader charges", "method": {"name": "r²SCAN, with Bader's analysis of the density", "program": "our DFT code", "known_error": "In our tests on over 100 crystals, our DFT code's and VASP's mean charges of an element differed by 0.01 e in the median, and by about 0.3 e at most, in perchlorates, where our DFT code's match a calculation with all the electrons."}, "notes": ["Sites are numbered by element in the order of the structure's list, and are given only where an element's atoms differ by 0.05 e or more.", "A Bader charge is not an oxidation state: in a salt it's usually smaller, and in an alloy it also counts how the atoms share the space.", "Our own script averages the atoms' charges, and gives any maximum of the density on a bond between two like atoms of a non-metal or metalloid to those atoms.", "Electrons between the atoms, as in an electride, count as an atom's unless the density has a maximum there."], "values": {"mean_charges_e": {"Ag": -0.32, "Zn": 0.11}, "charges_of_unlike_sites_e": {"Zn1": 0.06, "Zn2": 0.13}, "mean_basin_volumes_Å3": {"Ag": 17.5, "Zn": 14.0}}, "structure": {"cell": {"a": 5.561, "b": 9.793, "c": 4.368}, "sites": [["Ag", "4c", 0, 0.0908, 0.25], ["Zn", "4c", 0, 0.5818, 0.25], ["Zn", "8g", 0.2453, 0.3342, 0.25]], "relaxed_in": "r²SCAN", "starting_structure": "a calculated one from the Alexandria database"}, "ground_state": {"method": "r²SCAN", "program": "our DFT code", "energy_above_hull_meV_per_atom": 10, "magnetic_order": "none"}, "run_times": {"this_property": ["Our DFT code, r²SCAN single point with Bader charges (8 atoms, 768 k-points): 31 s on 4 vCPUs (AMD EPYC)."]}}